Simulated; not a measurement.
{"formula": "MgTi2VO6", "space_group": "R3", "property": "piezoelectric response", "method": {"name": "r²SCAN+U (U = 1.4 eV on Ti and 1 eV on V), from the Berry phases and stresses of strained cells, the Born charges and the vibrations at Γ, at 0 K, with those charges from Berry phases, and with the electronic permittivity in HSE06, in its magnetic order", "program": "dft", "known_error": "In our tests of r²SCAN on three crystals like wurtzite, d₃₃ was 2 to 20% from the measured one, and a soft crystal's coefficients, or those whose electrons' and atoms' parts largely cancel, can be much further off; none of those tests was on a magnet."}, "notes": ["Perturbation theory here doesn't take r²SCAN with spin, so the electronic permittivity, on which k² and g rest in part, is HSE06's. In our tests HSE06's electronic permittivity was 5% below the measured one in MnO, and 7 to 25% below PBEsol+U's in four oxides.", "The coefficients are the independent ones of one domain, in Voigt's notation, with x along a and y in the plane of a and b. e is for a held strain, and d for a free crystal. Both change sign in the inverted crystal.", "The remaining notes are on the crystal's structure and ground state.", "In our tests on oxides, the gap in r²SCAN with a U missed measured ones by 0.5 eV on average, and was about as often too wide as too narrow.", "r²SCAN+U can choose the wrong magnetic order, or give one to a crystal that really has none."], "caution": "Some of these results are doubtful; see the notes after them.", "structure": {"cell": {"a": 5.081, "c": 13.844}, "sites": [["Mg", "3a", 0, 0, 0], ["Ti", "3a", 0, 0, 0.2099], ["Ti", "3a", 0, 0, 0.712], ["V", "3a", 0, 0, 0.5062], ["O", "9b", 0.0368, 0.3459, 0.2734], ["O", "9b", 0.0428, 0.6947, 0.7727]], "relaxed_in": "r²SCAN+U (U = 1.4 eV on Ti and 1 eV on V)", "starting_structure": "a calculated one from the Alexandria database"}, "values": {"largest_longitudinal_e_C_per_m2": 2.97, "largest_longitudinal_d_pC_per_N": 15.5, "largest_shear_d_pC_per_N": 31.2, "size_of_hydrostatic_d_pC_per_N": 6.9, "largest_longitudinal_g_mV_m_per_N": 55.6, "largest_thickness_coupling_k2_percent": 11.9, "largest_shear_thickness_coupling_k2_percent": 23.5, "largest_clamped_film_e31f_C_per_m2": 2.17, "largest_harvesting_figure_GPa": 17.8, "e_C_per_m2": {"e11": 0.39, "e14": 0.11, "e15": 2.36, "e22": 0.68, "e31": 0.92, "e33": 1.81}, "d_pC_per_N": {"d11": 1.5, "d14": 0.6, "d15": 29.5, "d22": 4.9, "d31": 0.4, "d33": 6.0}, "elastic_constants_GPa": {"C11": 319, "C12": 137, "C13": 122, "C33": 284, "C44": 82.3, "C14": 7.6, "C15": 3.9}}, "ground_state": {"method": "r²SCAN+U", "program": "dft", "energy_above_hull_meV_per_atom": 21, "magnetic_order": "antiferromagnetic"}, "notes_on_the_results": {"notes": ["The longitudinal e is largest in size along (x, y, z) = (−0.13, 0.77, 0.63), at +2.97 C/m². Of that, −0.13 comes from the electrons with the atoms held, and +3.10 from the atoms' shifts.", "A plate's most nearly longitudinal thickness vibration has a coupling k² of up to 11.9%, with the plate's normal along (x, y, z) = (−0.08, 0.73, 0.68). Along it, the static permittivity with the cell held is 24.9, and the stiffness against stretching is 289 GPa. A shear thickness vibration's k² is up to 23.5%, with the normal along (x, y, z) = (0.31, 0.95, 0.00). Its motion is along (x, y, z) = (−0.25, 0.12, 0.96), with an e of 2.49 C/m² in size and a stiffness at zero field of 80.7 GPa. The static permittivity along that normal is 28.1.", "In a film that its substrate holds in the plane, the transverse coefficient e₃₁,f, which is the charge on its faces for a stretch in the plane, is up to 2.17 C/m² in size, with the film's normal along (x, y, z) = (0.84, 0.00, 0.55). With that normal, e₃₁,f is −2.17 C/m² for a stretch along (x, y, z) = (−0.52, −0.31, 0.80), against −0.82 for one across that. Of the −2.17, +0.29 comes from the electrons with the atoms held, and −2.46 from the atoms' shifts, to which the vibration at 236 cm⁻¹ (51% Ti, 27% V and 20% O, by kinetic energy) gives −1.56. The harvesting figure e₃₁,f²/ε is up to 17.8 GPa, with the normal along (x, y, z) = (0.81, 0.00, 0.58), where e₃₁,f is 2.16 C/m² in size and the film's relative permittivity is 29.7.", "In size, the largest longitudinal d is 15.5 pC/N, along (x, y, z) = (−0.08, 0.82, 0.56). The largest voltage coefficient g of a plate with electrodes on its faces, which is d over the free crystal's permittivity, both along its normal, is 55.6 mV m/N, along (x, y, z) = (−0.07, 0.74, 0.67). The largest shear coefficient of any cut is 31.2 pC/N in size, with the field along (x, y, z) = (0.41, 0.91, 0.00), and the shear in a plane that contains the field. The hydrostatic coefficient, which is the polarisation that an equal pressure on all sides gives, is 6.9 pC/N in size. For a field along the polar axis, in whichever sense gives the larger result, the least of the three principal strain coefficients is 0.4 pC/N. That is no further from zero than its error of 0.8 pC/N, so its sign isn't settled.", "For comparison, the crystal was relaxed again and calculated wholly in PBEsol, with a U of 2.4 eV on V. Its volume there is 1.0% smaller. Its gap on the k-mesh is then 0.82 eV. That gives a largest longitudinal e of 3.14 C/m² and d of 18.2 pC/N. That relaxation, and any run in PBEsol with phonons or Berry phases, count in this record's times, but not in its values."]}, "run_times": {"this_property": ["r²SCAN+U finite-difference Γ-point phonons with their ground state (20 atoms, 108 k-points, spin-polarised): 7.6 min on 16 vCPUs (Intel Xeon).", "r²SCAN+U single point with Berry-phase polarisation, 26 runs (20 atoms, spin-polarised): from 32 s to 4.5 min (both of those: 8×8×8 k-mesh) on 16 vCPUs (Intel Xeon), summing to 76 min.", "HSE06 single point (20 atoms, 49 k-points, spin-polarised): 53 s on 16 vCPUs (Intel Xeon).", "HSE06 DFPT permittivity and Born charges with their ground state (20 atoms, 49 k-points, further k-points of its own for the field's response, spin-polarised): 5.0 min on 32 vCPUs (Intel Xeon).", "PBEsol+U single point (20 atoms, 49 k-points, spin-polarised): 14 s on 4 vCPUs (AMD EPYC).", "PBEsol+U single point, 2 runs (20 atoms, spin-polarised): 12 s (242 k-points) and 13 s (256 k-points) on 16 vCPUs (AMD EPYC).", "PBEsol+U relaxation (20 atoms, 108 k-points, spin-polarised, 6 steps): 16 s on 16 vCPUs (AMD EPYC).", "PBEsol+U single point with band energies, 3 runs (20 atoms, 242 k-points, spin-polarised): from 15 s (bands at 19 k-points) to 36 s (bands at 120 k-points) on 16 vCPUs (AMD EPYC), summing to 73 s.", "PBEsol+U DFPT Γ-point phonons, permittivity and Born charges with their ground state (20 atoms, 108 k-points, further k-points of its own for the field's response, spin-polarised): 2.4 min on 16 vCPUs (Intel Xeon).", "PBEsol+U single point with Berry-phase polarisation, 5 runs (20 atoms, 9×9×9 k-mesh, spin-polarised): 37 s to 2.5 min each on 16 vCPUs (Intel Xeon), summing to 9.3 min.", "Together these used 29 vCPU-hours."]}}